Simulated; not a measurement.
{"title": "The resistivity that dilute Zr adds to MoSi2", "method": "Plane-wave PAW DFT in our DFT code, at 570 eV with a Fermi–Dirac smearing of 0.1 eV. In a small cell of 81 sites, r²SCAN relaxed each defect from one or more shaken starts with no symmetry, and the lowest end was searched for lower electronic and magnetic states in each functional but LAK, which is run without spin, and only where r²SCAN finds no moment. A moment that gains under 0.01 eV is dropped. That form, and up to two within 0.2 eV of it, were then relaxed with their symmetry held in a large cell of 225 sites at the crystal's own lattice, which chose between them. The resistivity is that of a lone defect in the infinite metal, to all orders in the large cell's self-consistent potential (on 4×4×4 k-points), and is averaged over its equivalent sites and orientations. One at.% is one defect for each 100 of the crystal's atoms. PBEsol, RPBE and LAK take the same structure, scaled to their own volume of the crystal. It's the cold, dilute limit, with no phonons, clusters or Kondo effect, and with no spin–orbit coupling unless that is named.", "our tests": "In our r²SCAN tests on about ten symmetric defects in six good metals, a denser mesh or a smearing of 0.04 eV changed the resistivity by at most 2%, and a cell of half the size by at most 4% (or 5% for one very weak scatterer). On 28 impurities' places, about twice as many fresh starts of the same kinds found nothing lower by more than about 0.01 eV, but other kinds of start often did. The functionals' spread is no bound on the error. Where H, B, C, N, O, F, P, S, Cl or Ar stands for a host atom, it was also searched from farther off that site. That found a lower form or pair at about one site in five, as their records say. Other guests had that search only in a few roomy hosts. About 600 of the searched sites also had a wider search in VASP, which led to a still lower form or pair at about 4% of them, so some of the rest probably have one too.", "lab check": "This method passed its lab check on elemental metals. The main method differed from the measured residual resistivities of 67 solutes and vacancies, in 12 elemental metals, by 30% on average, where our limit for passing is 35%. The 6 vacancies were off by a factor of 1.6 on average (5 too high), and the 12 solutes in cobalt by a factor of 1.6 on average (11 too low). The worst was a magnetic solute, too low by a factor of 4.9 in r²SCAN, but within a quarter in three other functionals. The main method differed from 6 less certain values, among them Ru's only two, by a factor of 2.3 on average. We found no measurement for Rh, Ir or a compound.", "host": {"formula": "MoSi2", "structure": "C11b", "space group": "I4/mmm (139)", "a, b and c in r²SCAN, Å": [3.202, 3.202, 7.819]}, "defects": [{"defect": "Zr on the Mo site", "the added resistivity in the dilute limit, in µΩ·cm per at.%, as a mean over directions": {"r²SCAN": 98.3, "PBEsol": 84.4, "RPBE": 90.4, "LAK": 116.0}, "the methods' range, as % of their mean": 32, "that resistivity along each axis, in r²SCAN": {"a": 126.0, "c": 42.0}, "that resistivity from the small cell, in r²SCAN": {"relaxed": 133.0, "with the host's atoms left on their sites": 117.0}, "the relaxed defect, in r²SCAN": {"nearest atoms' distances from it, Å (and those of their sites in the perfect crystal)": ["2 Si at 2.64 (2.62)", "8 Si at 2.65 (2.60)", "4 Mo at 3.23 (3.20)"], "largest move of a host atom, Å": 0.05, "swelling of the crystal at a fixed number of sites, Å³, from the stress": 8.6, "Bader charge, e": 1.17, "host atoms' median Bader charges, e": {"Mo": 0.15, "Si": -0.08}}, "search": {"starts": 1}, "doubts": ["Some of these results are doubtful; see the notes after them."], "notes_on_the_results": {"doubts": ["Defects add very much in this crystal, as they do in semimetals. The value is only the slope at vanishing concentration, with the pure, cold crystal's Fermi level. A whole at.% would shift and blur the bands, and may add far less, as it may at room temperature.", "The small cell's value is 35% higher, so the large one's may not have converged.", "In r²SCAN, PBEsol, RPBE and LAK the program warns that the defect's disturbance fills the supercell."]}}, {"defect": "Zr on the Si site", "the added resistivity in the dilute limit, in µΩ·cm per at.%, as a mean over directions": {"r²SCAN": 19.4, "PBEsol": 20.3, "RPBE": 19.2, "LAK": 18.2}, "the methods' range, as % of their mean": 11, "that resistivity along each axis, in r²SCAN": {"a": 13.1, "c": 32.1}, "that resistivity from the small cell, in r²SCAN": {"relaxed": 19.5, "with the host's atoms left on their sites": 21.0}, "the relaxed defect, in r²SCAN": {"nearest atoms' distances from it, Å (and those of their sites in the perfect crystal)": ["1 Mo at 2.68 (2.56)", "1 Si at 2.69 (2.63)", "4 Si at 2.71 (2.60)", "4 Mo at 2.72 (2.63)", "4 Si at 3.17 (3.20)"], "largest move of a host atom, Å": 0.11, "distance from the site's middle, Å": 0.06, "swelling of the crystal at a fixed number of sites, Å³, from the stress": 12.5, "Bader charge, e": 1.42, "host atoms' median Bader charges, e": {"Mo": 0.15, "Si": -0.08}}, "search": {"starts": 1}, "doubts": ["Some of these results are doubtful; see the notes after them."], "notes_on_the_results": {"doubts": ["Defects add very much in this crystal, as they do in semimetals. The value is only the slope at vanishing concentration, with the pure, cold crystal's Fermi level. A whole at.% would shift and blur the bands, and may add far less, as it may at room temperature."]}}], "where it sits": {"about": "Each place's energy over the lowest one's, in eV, with any host atom that it replaces returned to the crystal. Vibrations are left out, and this doesn't say how much dissolves. The energies depend on the host's chemical potentials, and are given at the two outer bounds, where one of its own point defects costs nothing. A compound that forms a second phase first can stop an eV or more short of either. A functional is left out if those defects lack it, or if in it they would form by themselves. A place that is lowest at both bounds is lowest at any composition, and otherwise these don't settle it.", "at the bound that is rich in Mo": {"on the Mo site": {"r²SCAN": 2.91, "PBEsol": 2.66, "RPBE": 2.53}, "on the Si site": {"r²SCAN": 0.0, "PBEsol": 0.0, "RPBE": 0.0}}, "at the bound that is rich in Si": {"on the Mo site": {"r²SCAN": 0.0, "PBEsol": 0.0, "RPBE": 0.0}, "on the Si site": {"r²SCAN": 5.94, "PBEsol": 5.97, "RPBE": 5.51}}, "halfway between those": {"on the Mo site": {"r²SCAN": 0.0, "PBEsol": 0.0, "RPBE": 0.0}, "on the Si site": {"r²SCAN": 1.51, "PBEsol": 1.66, "RPBE": 1.49}}}, "series": ["The resistivity of Zr in place of an atom in conductors for wiring (those whose own defects typically add over 60 µΩ·cm per at.%)", "The resistivity of foreign atoms on the Mo site of MoSi2", "The resistivity of foreign atoms on the Si site of MoSi2"], "structures, in r²SCAN": {"crystal": {"primitive vectors, Å": [[0.0, -3.2017, 0.0], [-3.2017, 0.0, 0.0], [1.6009, -1.6009, -3.9094]], "atoms, Å": ["Mo 0 0 0", "Si -1.6009 -1.6009 -1.288", "Si 0 -3.2017 -2.6215"], "supercell, in primitive vectors": [[0, 5, 0], [-5, 0, 0], [-4, 4, 3]]}, "Zr on the Mo site": {"place in the crystal, Å": [0.0, 0.0, 0.0], "nearest atoms, from there": ["Zr 0 0 0", "Si 0 0 2.64", "Si 0 0 -2.64", "Si 1.63 1.63 1.308", "Si -1.63 1.63 1.308", "Si 1.63 -1.63 1.308", "Si -1.63 -1.63 1.308", "Si -1.63 1.63 -1.308", "Si 1.63 1.63 -1.308", "Si -1.63 -1.63 -1.308", "Si 1.63 -1.63 -1.308", "Mo 0 -3.232 0", "Mo 0 3.232 0", "Mo -3.232 0 0", "Mo 3.232 0 0", "Si 0 3.205 2.625", "Si -3.205 0 2.625", "Si 3.205 0 2.625", "Si 0 -3.205 2.625", "Si 0 3.205 -2.625", "Si -3.205 0 -2.625", "Si 3.205 0 -2.625", "Si 0 -3.205 -2.625"]}, "Zr on the Si site": {"place in the crystal, Å": [-1.601, -1.601, -1.288], "nearest atoms, from there": ["Zr 0 0 -0.057", "Si 0 0 2.636", "Mo 1.646 -1.646 1.354", "Mo -1.646 -1.646 1.354", "Mo 1.646 1.646 1.354", "Mo -1.646 1.646 1.354", "Mo 0 0 -2.736", "Si 1.664 1.664 -1.398", "Si -1.664 1.664 -1.398", "Si 1.664 -1.664 -1.398", "Si -1.664 -1.664 -1.398", "Si 0 -3.172 0.004", "Si 0 3.172 0.004", "Si -3.172 0 0.004", "Si 3.172 0 0.004", "Si 0 3.218 2.603", "Si 3.218 0 2.603", "Si -3.218 0 2.603", "Si 0 -3.218 2.603", "Mo 0 3.221 -2.639", "Mo -3.221 0 -2.639", "Mo 3.221 0 -2.639", "Mo 0 -3.221 -2.639"]}}, "run_times": ["r²SCAN relaxation of the perfect crystal in our DFT code (3 atoms): 12 s on 8 vCPUs (AMD EPYC).", "r²SCAN relaxations from several starts, without symmetry, in our DFT code, 2 runs (81 atoms): 590 to 740 s each on 16 vCPUs (Intel Xeon).", "r²SCAN search for lower electronic states in our DFT code, 2 runs (81 atoms): 490 to 965 s each on 16 vCPUs (Intel Xeon, Intel Xeon 6975P-C).", "PBEsol stresses of the perfect crystal, for its volume, in our DFT code (3 atoms): 15 s on 8 vCPUs (AMD EPYC).", "PBEsol search for lower electronic states in our DFT code, 2 runs (81 atoms): 127 to 208 s each on 16 vCPUs (AMD EPYC, Intel Xeon 6975P-C).", "RPBE stresses of the perfect crystal, for its volume, in our DFT code (3 atoms): 17 s on 8 vCPUs (AMD EPYC).", "RPBE search for lower electronic states in our DFT code, 2 runs (81 atoms): 199 to 267 s each on 16 vCPUs (Intel Xeon, Intel Xeon 6975P-C).", "r²SCAN relaxation in our DFT code, 2 runs (225 atoms): 198 to 554 s each on 16 vCPUs (AMD EPYC 9755, Intel Xeon 6975P-C).", "r²SCAN residual resistivity in our DFT code, 6 runs (81 to 225 atoms): 80 to 742 s each on 16 vCPUs (AMD EPYC, AMD EPYC 9755, Intel Xeon).", "PBEsol residual resistivity in our DFT code (225 atoms): 284 s on 16 vCPUs (Intel Xeon).", "RPBE residual resistivity in our DFT code (225 atoms): 477 s on 16 vCPUs (Intel Xeon 6975P-C).", "LAK stresses of the perfect crystal, for its volume, in our DFT code (3 atoms): 19 s on 8 vCPUs (AMD EPYC).", "LAK residual resistivity in our DFT code, 2 runs (225 atoms): 389 to 780 s each on 16 vCPUs (AMD EPYC, Intel Xeon).", "r²SCAN single point on the perfect supercell in our DFT code, 2 runs (81 to 225 atoms): 13 to 53 s each on 16 vCPUs (AMD EPYC).", "PBEsol single point on the perfect supercell in our DFT code (225 atoms): 41 s on 16 vCPUs (AMD EPYC).", "RPBE single point on the perfect supercell in our DFT code (225 atoms): 43 s on 16 vCPUs (AMD EPYC).", "r²SCAN stresses of the perfect crystal, for its volume, in our DFT code (3 atoms): 15 s on 8 vCPUs (AMD EPYC).", "PBEsol residual resistivity in our DFT code, in which at least one calculation stopped for want of memory: 749 s on 16 vCPUs (Intel Xeon).", "PBEsol residual resistivity in our DFT code (225 atoms): 33 s on one H100.", "RPBE residual resistivity in our DFT code, in which at least one calculation stopped for want of memory: 739 s on 16 vCPUs (Intel Xeon).", "RPBE residual resistivity in our DFT code (225 atoms): 23 s on one H100."]}